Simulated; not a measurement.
{"formula": "NbCuAl", "space_group": "Amm2", "property": "electric field gradients and quadrupole couplings", "method": {"name": "r²SCAN", "program": "dft", "known_error": "In our tests on 74 crystals, 83 quadrupole couplings of various elements lay typically 10% from the measured ones, and within 25% four times in five, though small ones can be far off."}, "notes": ["The gradients are for atoms at rest. Vzz is the tensor's principal value of largest size. A coupling is the size of eQVzz/h, for the isotope's tabulated quadrupole moment Q (Stone, IAEA, INDC(NDS)-0833, 2021). A site's number counts its element's sites in the structure's order."], "values": {"sites": {"Nb1": {"Vzz_1e21_V_per_m2": -1.49, "asymmetry": 0.07, "isotope": "93Nb", "quadrupole_coupling_size_MHz": 11.5, "highest_NQR_line_MHz": 1.92}, "Nb2": {"Vzz_1e21_V_per_m2": -1.71, "asymmetry": 0.43, "isotope": "93Nb", "quadrupole_coupling_size_MHz": 13.2, "highest_NQR_line_MHz": 2.17}, "Cu1": {"Vzz_1e21_V_per_m2": -2.49, "asymmetry": 0.01, "Vzz_axis": "along b", "isotope": "63Cu", "quadrupole_coupling_size_MHz": 13.2, "highest_NQR_line_MHz": 6.62}, "Cu2": {"Vzz_1e21_V_per_m2": 3.49, "asymmetry": 0.22, "Vzz_axis": "along c", "isotope": "63Cu", "quadrupole_coupling_size_MHz": 18.6, "highest_NQR_line_MHz": 9.36}, "Cu3": {"Vzz_1e21_V_per_m2": -2.3, "asymmetry": 0.34, "Vzz_axis": "at 52° to its shortest bond (to Cu)", "isotope": "63Cu", "quadrupole_coupling_size_MHz": 12.2, "highest_NQR_line_MHz": 6.24}, "Al1": {"Vzz_1e21_V_per_m2": 1.17, "asymmetry": 0.16, "isotope": "27Al", "quadrupole_coupling_size_MHz": 4.16, "highest_NQR_line_MHz": 1.24}, "Al2": {"Vzz_1e21_V_per_m2": 0.99, "asymmetry": 0.41, "isotope": "27Al", "quadrupole_coupling_size_MHz": 3.53, "highest_NQR_line_MHz": 1.03}}}, "structure": {"cell": {"a": 8.06, "b": 5.063, "c": 8.554}, "sites": [["Nb", "4c", 0.1821, 0, 0], ["Nb", "4c", 0.3121, 0, 0.3261], ["Cu", "2a", 0, 0, 0.492], ["Cu", "2b", 0.5, 0, 0.8236], ["Cu", "4d", 0, 0.2395, 0.2517], ["Al", "4c", 0.2368, 0, 0.668], ["Al", "4e", 0.5, 0.2419, 0.0685]], "relaxed_in": "r²SCAN", "starting_structure": "a calculated one from the Materials Project"}, "ground_state": {"method": "r²SCAN", "program": "dft", "energy_above_hull_meV_per_atom": 35, "magnetic_order": "none"}, "notes_on_the_results": {"notes": ["By Löwdin's projections, Cu1's d orbitals hold 9.68 electrons, and dxy + dx²−y² − (dxz + dyz)/2 − dz² is 0.00, with z along the axis of Vzz; Cu2's d orbitals hold 9.65 electrons, and dxy + dx²−y² − (dxz + dyz)/2 − dz² is +0.01, with z along the axis of Vzz; Cu3's d orbitals hold 9.66 electrons, and dxy + dx²−y² − (dxz + dyz)/2 − dz² is 0.00, with z along the axis of Vzz. These counts move charge from anions to cations, so they compare only between sites with like neighbours, and to about 0.03 electron. A positive imbalance makes Vzz more positive, but uneven p orbitals, which aren't counted, often outweigh it.", "At Nb1, Nb2, Al1 and Al2, a coarser mesh of k-points may change the gradient by up to a quarter, or by 0.04 × 10²¹ V/m² where it is small.", "The remaining notes are on the crystal's structure and ground state.", "The crystal lies 35 meV per atom above another structure of this formula, one from our own calculations in space group Cmcm."]}, "run_times": {"this_property": ["r²SCAN single point with electric field gradients (12 atoms, 1,024 k-points): 28 s on 16 vCPUs (AMD EPYC).", "r²SCAN single point with electric field gradients (12 atoms, 480 k-points): 35 s on 4 vCPUs (AMD EPYC).", "r²SCAN single point (12 atoms, 480 k-points): 51 s on 4 vCPUs (AMD EPYC).", "Together these used 13 vCPU-minutes."]}}